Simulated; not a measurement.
{"formula": "GaP", "space_group": "F-43m", "property": "the optical frequencies, with the atoms that move in each", "method": {"name": "lattice dynamics at Γ, starting from the crystal as relaxed in r²SCAN", "program": "our DFT code", "run_in": "r²SCAN", "as_run": ["Our DFT code calculated the vibrations at Γ by perturbation theory in r²SCAN, for the relaxed crystal."], "in_general": "The harmonic frequencies at the zone centre of the primitive cell are calculated in the ground state's own method and magnetic order, for a metal or an insulator. They leave out the longitudinal shift, anharmonicity and the rest of the zone, so they can't show that a crystal is stable. Against 15 or more crystals' measurements, r²SCAN's and HSE06's highest frequency was typically 2 or 3% off, more if soft. Our DFT code gives the force constants, or VASP the forces on displaced atoms, from which our own scripts take them. The scripts impose the crystal's symmetry and the acoustic sum rule, and find the modes."}, "notes": ["Our DFT code calculated the vibrations at Γ by perturbation theory in r²SCAN, for the relaxed crystal."], "values": {"lowest_optical_vibration_at_Γ_in_cm⁻¹": 360, "highest_vibration_at_Γ_without_the_longitudinal_shift_in_cm⁻¹": 360}, "structure": {"cell": {"a": 5.451}, "sites": [["Ga", "4a", 0, 0, 0], ["P", "4c", 0.25, 0.25, 0.25]], "relaxed_in": "r²SCAN", "starting_structure": "a measured one from the Crystallography Open Database"}, "notes_on_the_results": {"notes": ["Optical vibrations at Γ in cm⁻¹: 360 (×3). Its kinetic energy is 69% P and 31% Ga. In a polar crystal these are the transverse frequencies.", "Each element's frequency in cm⁻¹, if one of its atoms moved in every primitive cell, all in step, with the other atoms held, as a root mean square over sites and directions: Ga 200 and P 299. That leaves out the forces between an atom and its own copies, the nearest 3.9 Å away, so an atom that moved alone could be far faster. The root mean square of all the frequencies at Γ, with the three acoustic ones as zero, is 254 cm⁻¹."]}, "run_times": {"this_calculation": ["Our DFT code, r²SCAN DFPT Γ-point phonons with their ground state (2 atoms, 7×7×7 k-mesh): 6 s on 4 vCPUs (Intel Xeon)."]}}